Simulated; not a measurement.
{"formula": "SrCaAuBi", "space_group": "F-43m", "property": "refractive index and optical absorption", "method": {"name": "r²SCAN with spin–orbit coupling, by independent particles, with the shift that would give HSE06's gap without the coupling, and without excitons, local fields or phonons", "program": "dft", "known_error": "In our tests it missed 15 measured gaps of compounds of Tl, Pb or Bi by 0.4 eV on average, mostly too low, and eight refractive indices were 4% too high."}, "notes": ["Each transition is smeared by 0.1 eV, which limits how well an onset is placed.", "The remaining notes are on the crystal's structure and ground state.", "The ground state's two gaps alone don't show whether spin–orbit coupling has inverted the bands.", "Without spin–orbit coupling, the gap in r²SCAN+rVV10 of a compound of Pb, Bi or Po can be far wider than the real one, as it is in PbTe and Bi₂Te₃.", "With spin–orbit coupling a gap in r²SCAN+rVV10 is usually too narrow, unless the bands are inverted, so it needn't be nearer the real one than the gap without."], "caution": "Some of these results are doubtful; see the notes after them.", "values": {"refractive_index_at_long_wavelengths": 6.55, "electronic_permittivity": 42.8, "refractive_index_at_589_nm": 2.62, "abbe_number": null, "onset_of_direct_absorption_at_1_per_μm_eV": 0.2, "onset_above_band_gap_eV": 0.09, "onset_of_direct_absorption_at_10_per_μm_eV": 0.64, "direct_absorption_at_589_nm_per_μm": 71, "efficiency_of_an_ideal_solar_cell_0.5_μm_thick_by_direct_absorption_percent": 0.3}, "structure": {"cell": {"a": 7.726}, "sites": [["Sr", "4a", 0, 0, 0], ["Ca", "4b", 0.5, 0.5, 0.5], ["Au", "4c", 0.25, 0.25, 0.25], ["Bi", "4d", 0.75, 0.75, 0.75]], "relaxed_in": "r²SCAN+rVV10", "starting_structure": "a calculated one from the Alexandria database"}, "ground_state": {"method": "r²SCAN+rVV10", "program": "dft", "energy_above_hull_meV_per_atom": 54, "magnetic_order": "none"}, "notes_on_the_results": {"notes": ["Every transition is moved down by 0.13 eV, which without the coupling would make the least direct gap 0.43 eV, as in HSE06. The coupling narrows r²SCAN's least direct gap by 0.31 eV, to 0.25 eV, which the shift makes 0.11 eV. The band gap is taken as 0.11 eV too, since the change in r²SCAN's would leave the one in HSE06 at 0.16 eV, above that direct gap.", "Up to 7 eV, the mean ε₂, smoothed, has peaks of 54 at 0.9 eV and 6.0 at 5.4 eV.", "Light of 589 nm lies above the direct gap, so the index there is the real part of a complex one, which we haven't tested and which can change fast with the wavelength. The index doesn't rise from 656 nm to 486, where it is 3.30 and 1.98, so it has no Abbe number.", "Sunlight (AM1.5G) offers 69.0 mA/cm² above the band gap of 0.11 eV, of which a film 500 nm thick on a mirror, with no reflection at its front, absorbs 68.8. With only the radiative loss of a perfect absorber with that gap, a film's efficiency would be 0.3%.", "Without the coupling, by the same functional and shift, absorption would reach 1 per μm at 0.57 eV, which is 0.14 eV above its band gap of 0.43 eV; at 589 nm the absorption would be 74 per μm and the index 3.49; a film's efficiency would be 10.6%.", "The onsets share the error of HSE06's gap. In our tests on 27 semiconductors to which it gave under 1 eV, HSE06 missed the measured gap by 0.2 eV on average."]}, "run_times": {"this_property": ["r²SCAN single point, 2 runs (4 atoms): 5 s (5×5×5 k-mesh) and 5 s (7×7×7 k-mesh) on 4 vCPUs (AMD EPYC).", "r²SCAN single point with band energies, 4 runs (4 atoms, 6×6×6 k-mesh): from 8 s (bands at 47 k-points) to 11 s (bands at 30 k-points) on 4 vCPUs (AMD EPYC), summing to 36 s.", "HSE06 single point with band energies (4 atoms, 5×5×5 k-mesh, bands at 3 k-points): 21 s on 16 vCPUs (AMD EPYC).", "r²SCAN+SOC single point with band energies (4 atoms, 5×5×5 k-mesh, with a search for the band edges over many further k-points): 8 s on 16 vCPUs (AMD EPYC).", "r²SCAN+SOC ground state and band symmetries (4 atoms, 6×6×6 k-mesh): 15 s on 16 vCPUs (AMD EPYC).", "r²SCAN+SOC single point with independent-particle optics (4 atoms, 6×6×6 k-mesh, 30×30×30 k-mesh for the optics, 64 empty bands): 7.4 min on 16 vCPUs (AMD EPYC).", "r²SCAN single point with independent-particle optics (4 atoms, 6×6×6 k-mesh, 30×30×30 k-mesh for the optics, 32 empty bands): 68 s on 16 vCPUs (AMD EPYC).", "r²SCAN single point with independent-particle optics (4 atoms, 7×7×7 k-mesh, 32 empty bands): 90 s on 4 vCPUs (AMD EPYC).", "Together these used 2.6 vCPU-hours."]}}